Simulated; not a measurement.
{"property": "hyperfine couplings of a paramagnetic defect, as ESR and ENDOR would see them", "host": "crystalline InGaZnO₄, with Ga and Zn ordered in rows", "formula": "InGaZnO4", "defect": "a vacancy of Ga next to a vacancy of O", "symbol": "v_Ga–v_O", "charge": 0, "spin_S": "1/2", "lies_on": "site 1 of O's 4 kinds (2 Ga and 2 Zn at a mean 1.99 Å in the crystal)", "method": "Every coupling is calculated by DFT, and not measured, in the plane-wave PAW program VASP 6.6.1 (a patched build), with the tensors as in Szász, Hornos, Marsman and Gali (Phys. Rev. B 88, 075202). Each is under its method's name: the screened hybrid HSE06; DD-PBE0, an unscreened hybrid with a share of 1/ε∞ = 0.247 of exact exchange (with ε∞ from r²SCAN in our DFT code); the meta-GGA r²SCAN; or the GGA PBEsol. With less exact exchange a trapped carrier tends to spread further. The cell has 168 sites, on r²SCAN's lattice from our DFT code, with the Γ point alone, a cutoff of 405 eV and the PAW files Ga_d_GW, In_d, O and Zn_GW. The starting structure and the spin came from an earlier search over sites, shapes and spins, in r²SCAN and HSE06 in our DFT code. HSE06 relaxed it at that spin, aiming at forces under 0.05 eV/Å. Each method was then made self-consistent at that one structure and spin, from HSE06's orbitals. The contact term includes VASP's perturbative term for the core's polarisation at O, which VASP finds with a GGA's potential in every method. It leaves out the frozen core's polarisation at Ga, In and Zn. The calculation is scalar-relativistic, with no spin–orbit coupling, and so has no g shift and no orbital term. It has no vibrations either. Nuclear spins, moments and abundances are from EasySpin's table, after Stone (IAEA INDC(NDS)-0658 and 0650). For Zn the quadrupole moment is from Stone's later table (INDC(NDS)-0833).", "lab_check": "For nuclei other than transition-metal guests' own, the method passed its check against 73 measured couplings of 45 centres: HSE06's median error in a coupling's size was 7%, with 65 within 30%. DD-PBE0's was 7%, r²SCAN's 10% and PBEsol's 19%. HSE06's median error in 16 measured quadrupole couplings' sizes was 8%, and 58 of 71 centres had the point group of their source's model. Signs weren't checked, and many of the measured values were read from abstracts or from others' tables. Another 8 measured centres have no finished calculation.", "known_error": "In tests in HSE06 on a few centres, the largest coupling of the atom with the most spin changed by up to 7% in a cell twice as large (5 centres, in SiC, AlN, Si₃N₄ and HfO₂), by up to 3% with a higher cutoff and finer grids (9 centres), and by under 1% when relaxed further (10). In the first two of those tests, weaker couplings changed by up to 11% and 6%. All of those were at the Γ point. For five more centres in smaller cells of InGaZnO₄, In₂O₃ and ZnO, three of them at a mean-value point, the higher cutoff and finer grids changed none by over 4%. In narrower gaps the spin reaches further, and the errors are larger: for Se⁺ in Si, in PBEsol, 512 sites on a mesh changed the nearest Si's coupling by about 20%, and a weaker one by over a factor of two. Each PAW file was tested on a few small radicals or free ions, against all-electron X2C in PySCF in the same functional, with the coupling's operator by our own code. Each isotope below has VASP's error in a for the worst test with s-like spin, and for the worst with pure p or d spin, whose a comes from polarisation alone, where there was such a test. Those errors are percentages of the all-electron HSE06 value, and a positive one lies on the side away from zero. With p or d spin, much of r²SCAN's and PBEsol's difference from HSE06 in a is this error in the core's treatment, so b and the atoms' spins compare the functionals more fairly. The field gradients weren't tested in that way. Quadrupole couplings of B, Zn, Ga, Ge and In may be somewhat off. Searching 61 defects again, with three times the random moves, found a lower state at 7 of their 183 stable charges (4%).", "definitions": "Couplings are for H = S·A·I, with the state's whole spin S, and include the sign of the isotope's magnetic moment. The isotropic part a is the contact term. The axial part b is half of the dipolar principal value of largest size, so an axial tensor has a + 2b along its axis and a − b across it. At g = 2, 28.0 MHz splits a line by 1 mT. Vzz is the electric field gradient's principal value of largest size, and η is |Vxx − Vyy|/|Vzz|. In the methods other than HSE06, b and Vzz are from the principal values whose axes lie nearest to HSE06's. An atom's spin is the net spin, in electrons, of all the space that is nearer to it than to any other atom, so a vacancy's is shared among its neighbours. The parts by angular momentum are those within its PAW sphere, which misses much of a diffuse orbital and can take in some of a neighbour's. Places are in Å from the defect's middle. They and the axes are in the Cartesian frame of the primitive cell below. A small v is a vacancy.", "structure_in_HSE06": {"in_words": "A 5-fold site of Ga is empty. A 4-fold site of O is empty. The two empty sites are 1.87 Å apart.", "atoms_as_element_x_y_z_spin": ["O -0.84 -0.45 2.24 0.02", "O -2.58 0.65 -0.08 0.82", "Zn 0.83 2.61 0.22 0.00", "Zn 2.67 -0.62 0.22 0.00", "O -0.76 -2.64 -0.19 0.00", "O -0.73 -0.40 -2.16 0.01", "Ga 0.80 0.45 -2.51 0.00", "O 0.77 2.24 -1.88 0.00", "O 2.34 -0.46 -1.89 0.00", "O 0.87 2.37 2.12 0.00", "O 2.50 -0.44 2.13 0.00", "Zn -0.81 -2.37 -2.20 0.00"]}, "spin_on_all_atoms_by_element": {"HSE06": {"Ga": -0.01, "In": 0.0, "O": 0.99, "Zn": 0.02}, "DD-PBE0": {"Ga": -0.01, "In": 0.0, "O": 0.99, "Zn": 0.02}, "r²SCAN": {"Ga": -0.01, "In": 0.0, "O": 0.96, "Zn": 0.05}, "PBEsol": {"Ga": -0.01, "In": 0.0, "O": 0.92, "Zn": 0.09}}, "isotopes": {"¹⁷O": {"I": "5/2", "γ/2π_MHz/T": -5.774, "Q_barn": -0.0256, "natural_abundance_percent": 0.038, "tests_on_radicals": {"with s-like spin": {"all_electron_a_in_HSE06_MHz": -275, "VASP's_error_percent": {"HSE06": 3, "r²SCAN": 15, "PBEsol": 6}}, "with pure p spin": {"all_electron_a_in_HSE06_MHz": -58.8, "VASP's_error_percent": {"HSE06": 5, "r²SCAN": 69, "PBEsol": 19}}, "VASP's_error_in_b_in_HSE06_percent": 2}}, "⁶⁹Ga": {"I": "3/2", "γ/2π_MHz/T": 10.248, "Q_barn": 0.171, "natural_abundance_percent": 60.108, "tests_on_radicals": {"with s-like spin": {"all_electron_a_in_HSE06_MHz": 1783, "VASP's_error_percent": {"HSE06": -1, "r²SCAN": -3, "PBEsol": 0}}, "with pure p spin": {"all_electron_a_in_HSE06_MHz": -310, "VASP's_error_percent": {"HSE06": 22, "r²SCAN": 31, "PBEsol": 5}}, "VASP's_error_in_b_in_HSE06_percent": -2}}, "⁶⁷Zn": {"I": "5/2", "γ/2π_MHz/T": 2.669, "Q_barn": 0.122, "natural_abundance_percent": 4.1, "tests_on_radicals": {"with s-like spin": {"all_electron_a_in_HSE06_MHz": 577, "VASP's_error_percent": {"HSE06": -2, "r²SCAN": -1, "PBEsol": 0}}, "VASP's_error_in_b_in_HSE06_percent": 3}}, "¹¹⁵In": {"I": "9/2", "γ/2π_MHz/T": 9.386, "Q_barn": 0.77, "natural_abundance_percent": 95.71, "tests_on_radicals": {"with s-like spin": {"all_electron_a_in_HSE06_MHz": 3007, "VASP's_error_percent": {"HSE06": -3, "r²SCAN": 0, "PBEsol": 1}}, "with pure p spin": {"all_electron_a_in_HSE06_MHz": -489, "VASP's_error_percent": {"HSE06": -3, "r²SCAN": 2, "PBEsol": -2}}, "VASP's_error_in_b_in_HSE06_percent": 0}}}, "about_the_shells": "No symmetry was imposed on the runs. The approximate point group has those of the crystal's operations that keep the nearby atoms within 0.07 Å (0.2 Å in a flexible network, if its bonds match), and the main spins and their couplings within 15%, in HSE06 or on a mesh if one was run. Spins and tensors are averaged over it, since the supercell and its k-point often have less symmetry than the defect. Where they split like nuclei by more than that, the group found is too low. A shell is the nuclei of one element that lie about as far from the defect's middle and whose principal values match within about 5% of the largest, by symmetry or by chance. Its values are their mean, and its place, neighbours and axis are those of one of them. Only the defect's own atoms, those with the most spin and the most strongly coupled are given, and none that lies nearly as close to the defect's image in the next cell. The values are for one frozen structure, whose spin can be gathered on fewer atoms than ESR finds. A real centre that hops or tunnels between like distortions shows their average, and one on another of the host's sites may differ.", "approximate_point_group": "C1", "shells": [{"nucleus": "¹⁷O", "count": 1, "role": "the one with the most spin in HSE06", "place_Å": "-2.58 0.65 -0.08", "neighbours": "1 Ga at 1.88 Å and 1 Zn at 1.99 Å", "spin_on_each_atom": {"HSE06": 0.823, "DD-PBE0": 0.824, "r²SCAN": 0.69, "PBEsol": 0.519}, "spin_in_its_sphere_in_HSE06": {"s": 0.012, "p": 0.667}, "isotropic_a_MHz": {"HSE06": -46.6, "DD-PBE0": -46.0, "r²SCAN": -86.4, "PBEsol": -21.0}, "core's_part_of_a_in_HSE06_MHz": 106, "axial_b_MHz": {"HSE06": -124, "DD-PBE0": -124, "r²SCAN": -106, "PBEsol": -77.3}, "principal_values_in_HSE06_MHz": [-294, 77.7, 76.5], "axis_of_b_in_HSE06": "0.25 -0.25 0.94", "quadrupole_coupling_eQVzz/h_MHz": {"HSE06": -13.5, "DD-PBE0": -13.5, "r²SCAN": -10.8, "PBEsol": -7.11}, "η_in_HSE06": 0.45}, {"nucleus": "⁶⁹Ga", "count": 1, "place_Å": "-2.49 2.50 0.20", "from_the_nearest_atom_with_the_most_spin_Å": 1.88, "neighbours": "5 O at 1.87 to 2.17 Å", "spin_on_each_atom": {"HSE06": -0.01, "DD-PBE0": -0.01, "r²SCAN": -0.01, "PBEsol": -0.007}, "spin_in_its_sphere_in_HSE06": {"s": -0.006, "p": -0.01, "d": 0.001}, "isotropic_a_MHz": {"HSE06": -96.0, "DD-PBE0": -95.2, "r²SCAN": -91.1, "PBEsol": -76.7}, "axial_b_MHz": {"HSE06": -0.8, "DD-PBE0": -0.79, "r²SCAN": -0.92, "PBEsol": -0.42}, "principal_values_in_HSE06_MHz": [-97.6, -95.8, -94.6], "axis_of_b_in_HSE06": "-0.02 0.93 0.37", "quadrupole_coupling_eQVzz/h_MHz": {"HSE06": 6.66, "DD-PBE0": 6.66, "r²SCAN": 6.97, "PBEsol": 7.22}, "η_in_HSE06": 0.99}, {"nucleus": "¹⁷O", "count": 1, "place_Å": "-2.45 2.36 -1.97", "from_the_nearest_atom_with_the_most_spin_Å": 2.55, "neighbours": "2 Ga at 1.88 to 2.17 Å and 2 Zn at 1.99 to 2.00 Å", "spin_on_each_atom": {"HSE06": 0.075, "DD-PBE0": 0.075, "r²SCAN": 0.08, "PBEsol": 0.074}, "spin_in_its_sphere_in_HSE06": {"s": 0.003, "p": 0.068}, "isotropic_a_MHz": {"HSE06": -22.3, "DD-PBE0": -22.3, "r²SCAN": -21.0, "PBEsol": -11.6}, "core's_part_of_a_in_HSE06_MHz": 11.1, "axial_b_MHz": {"HSE06": -13.5, "DD-PBE0": -13.4, "r²SCAN": -14.1, "PBEsol": -12.4}, "principal_values_in_HSE06_MHz": [-49.2, -8.92, -8.78], "axis_of_b_in_HSE06": "0.05 0.80 -0.60", "quadrupole_coupling_eQVzz/h_MHz": {"HSE06": -2.75, "DD-PBE0": -2.75, "r²SCAN": -2.62, "PBEsol": -2.44}, "η_in_HSE06": 1.0}, {"nucleus": "⁶⁷Zn", "count": 1, "place_Å": "-2.44 0.42 -2.40", "from_the_nearest_atom_with_the_most_spin_Å": 2.34, "neighbours": "4 O at 1.91 to 2.00 Å", "spin_on_each_atom": {"HSE06": 0.014, "DD-PBE0": 0.014, "r²SCAN": 0.031, "PBEsol": 0.041}, "spin_in_its_sphere_in_HSE06": {"s": -0.006, "p": -0.005, "d": 0.025}, "isotropic_a_MHz": {"HSE06": -24.0, "DD-PBE0": -23.8, "r²SCAN": -27.9, "PBEsol": -18.8}, "axial_b_MHz": {"HSE06": 2.89, "DD-PBE0": 2.9, "r²SCAN": 4.72, "PBEsol": 5.35}, "principal_values_in_HSE06_MHz": [-27.5, -26.2, -18.2], "axis_of_b_in_HSE06": "-0.09 -0.02 1.00", "quadrupole_coupling_eQVzz/h_MHz": {"HSE06": -11.7, "DD-PBE0": -11.7, "r²SCAN": -12.0, "PBEsol": -11.2}, "η_in_HSE06": 0.54}, {"nucleus": "⁶⁷Zn", "count": 1, "place_Å": "-4.15 -0.53 0.24", "from_the_nearest_atom_with_the_most_spin_Å": 1.99, "neighbours": "4 O at 1.96 to 1.99 Å", "spin_on_each_atom": {"HSE06": 0.002, "DD-PBE0": 0.003, "r²SCAN": 0.01, "PBEsol": 0.018}, "spin_in_its_sphere_in_HSE06": {"s": -0.004, "p": -0.006, "d": 0.011}, "isotropic_a_MHz": {"HSE06": -16.4, "DD-PBE0": -16.3, "r²SCAN": -17.5, "PBEsol": -14.5}, "axial_b_MHz": {"HSE06": -1.27, "DD-PBE0": -1.28, "r²SCAN": -2.14, "PBEsol": -2.64}, "principal_values_in_HSE06_MHz": [-18.9, -15.4, -14.8], "axis_of_b_in_HSE06": "-0.33 0.89 0.32", "quadrupole_coupling_eQVzz/h_MHz": {"HSE06": 8.37, "DD-PBE0": 8.41, "r²SCAN": 7.87, "PBEsol": 7.0}, "η_in_HSE06": 0.81}, {"nucleus": "¹⁷O", "count": 1, "place_Å": "-0.84 -0.45 2.24", "from_the_nearest_atom_with_the_most_spin_Å": 3.1, "neighbours": "3 In at 2.10 to 2.11 Å", "spin_on_each_atom": {"HSE06": 0.025, "DD-PBE0": 0.024, "r²SCAN": 0.049, "PBEsol": 0.064}, "spin_in_its_sphere_in_HSE06": {"s": 0.001, "p": 0.023}, "isotropic_a_MHz": {"HSE06": -5.83, "DD-PBE0": -5.82, "r²SCAN": -9.33, "PBEsol": -5.47}, "core's_part_of_a_in_HSE06_MHz": 3.72, "axial_b_MHz": {"HSE06": -4.61, "DD-PBE0": -4.53, "r²SCAN": -8.2, "PBEsol": -9.65}, "principal_values_in_HSE06_MHz": [-15.0, -1.32, -1.11], "axis_of_b_in_HSE06": "0.51 -0.30 0.80", "quadrupole_coupling_eQVzz/h_MHz": {"HSE06": 3.07, "DD-PBE0": 3.09, "r²SCAN": 2.6, "PBEsol": 2.32}, "η_in_HSE06": 0.08}, {"nucleus": "¹¹⁵In", "count": 1, "place_Å": "-0.82 -2.34 3.17", "from_the_nearest_atom_with_the_most_spin_Å": 4.75, "neighbours": "6 O at 2.10 to 2.26 Å", "spin_on_each_atom": {"HSE06": 0.0, "DD-PBE0": 0.0, "r²SCAN": 0.0, "PBEsol": 0.0}, "isotropic_a_MHz": {"HSE06": -13.0, "DD-PBE0": -12.4, "r²SCAN": -24.1, "PBEsol": -24.1}, "axial_b_MHz": {"HSE06": 0.45, "DD-PBE0": 0.45, "r²SCAN": 0.62, "PBEsol": 0.75}, "principal_values_in_HSE06_MHz": [-13.5, -13.4, -12.1], "axis_of_b_in_HSE06": "-0.16 0.91 -0.39", "quadrupole_coupling_eQVzz/h_MHz": {"HSE06": 198, "DD-PBE0": 198, "r²SCAN": 187, "PBEsol": 190}, "η_in_HSE06": 0.58}, {"nucleus": "⁶⁹Ga", "count": 1, "place_Å": "-0.85 3.31 -2.28", "from_the_nearest_atom_with_the_most_spin_Å": 3.86, "neighbours": "5 O at 1.88 to 2.12 Å", "spin_on_each_atom": {"HSE06": 0.001, "DD-PBE0": 0.001, "r²SCAN": 0.001, "PBEsol": 0.001}, "spin_in_its_sphere_in_HSE06": {"s": -0.001, "p": 0.001, "d": 0.001}, "isotropic_a_MHz": {"HSE06": -11.1, "DD-PBE0": -10.8, "r²SCAN": -14.8, "PBEsol": -10.2}, "axial_b_MHz": {"HSE06": 1.45, "DD-PBE0": 1.46, "r²SCAN": 1.48, "PBEsol": 1.42}, "principal_values_in_HSE06_MHz": [-12.8, -12.3, -8.19], "axis_of_b_in_HSE06": "0.95 0.32 -0.08", "quadrupole_coupling_eQVzz/h_MHz": {"HSE06": 13.4, "DD-PBE0": 13.4, "r²SCAN": 13.0, "PBEsol": 13.2}, "η_in_HSE06": 0.69}], "agreement_between_methods": {"about": "Each is against HSE06. The overlap is 1 − Σ|s − s′|/Σ(|s| + |s′|) over all atoms, and is 1 where their spins are the same. The counts and the mean are over the shells above that have a principal value of 5 MHz or more in HSE06, and the mean is of the changes' sizes, in the principal value whose axis lies nearest to that of HSE06's largest. DD-PBE0 has nearly HSE06's share of exact exchange in this host, so their agreement is little test.", "DD-PBE0": {"overlap_of_the_atoms'_spins": 1.0, "shells_with_the_same_sign_of_a": "8 of 8", "same_strongest_shell": true, "mean_change_in_the_largest_principal_value_percent": 1}, "r²SCAN": {"overlap_of_the_atoms'_spins": 0.87, "shells_with_the_same_sign_of_a": "8 of 8", "same_strongest_shell": true, "mean_change_in_the_largest_principal_value_percent": 28}, "PBEsol": {"overlap_of_the_atoms'_spins": 0.7, "shells_with_the_same_sign_of_a": "8 of 8", "same_strongest_shell": true, "mean_change_in_the_largest_principal_value_percent": 32}}, "host_crystal": {"space_group": "P2/m", "primitive_cell_Å": ["6.6346 0.0248 0.0275", "-1.6479 2.8543 0.0000", "1.6985 0.9806 8.6074"], "supercell_matrix": [[-2, -3, 1], [0, 3, -1], [-1, -3, -1]], "nearest_image_Å": 13.2}, "run_times": ["a rough start in PBEsol or PBEsol+U, an HSE06 relaxation, and the couplings in HSE06 and then in the three other methods, in VASP (166 atoms): 7,218 s on 32 vCPUs (Intel Xeon)."]}